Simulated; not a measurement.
{"formula": "GaV4S8", "space_group": "F-43m", "property": "the band gap in LAK, TASK, mTASK or HLE17, semilocal stand-ins for a hybrid", "method": {"name": "a meta-GGA made for gaps, starting from the crystal as relaxed in r²SCAN", "program": "VASP 6.6.1", "settings": {"functional": "TASK"}, "run_in": "TASK", "in_general": "Each meta-GGA is self-consistent on the ground state's structure and magnetic order, without spin–orbit coupling. Against measured gaps, our mean signed errors for s–p semiconductors and for insulators over 4.5 eV were: TASK +0.1 and −0.5 eV, mTASK +0.4 and +0.5, LAK −0.2 and −2.4, HLE17 −0.3 and −1.7, and r²SCAN −0.6 and −2.5. All were low for oxides with empty d shells, and TASK averaged −0.7 in oxides and fluorides. VASP gives the levels, and our own scripts find the band edges. Any check in GPAW calls Libxc through a wrapper of our own for LAK and HLE17, and makes some of its PAW files afresh.", "caveats": ["The ground state's runs didn't search the filling of the open d or f shell, so a state of lower energy, perhaps with a gap, may have been missed."]}, "structure": {"cell": {"a": 9.703}, "sites": [["Ga", "4a", 0, 0, 0], ["V", "16e", 0.3938, 0.3938, 0.3938], ["S", "16e", 0.1357, 0.1357, 0.1357], ["S", "16e", 0.6284, 0.6284, 0.6284]], "relaxed_in": "r²SCAN", "starting_structure": "a measured one from the Crystallography Open Database"}, "values": {"band_gap_in_TASK_in_eV": 0, "excess_of_the_least_direct_gap_over_the_band_gap_in_TASK_in_eV": null}, "notes_on_the_results": {"notes": ["Band gap in TASK, by VASP, on the structure and in the magnetic order that r²SCAN gave: none, as the valence and conduction bands overlap, by at least 0.08 eV. It is a half-metal, with a gap of 1.02 eV in the majority spin. It keeps the ground state's symmetry and order of moments, so a gapped state with the orbitals or the charges ordered otherwise would be missed.", "Band gap in r²SCAN itself, by our DFT code in the ground state: none, as the valence and conduction bands overlap, by at least 0.31 eV.", "Moments within atomic spheres in TASK: V 1.28 μB (r²SCAN has 1.15), S 0.12 μB (r²SCAN has 0.07)."]}, "run_times": {"this_calculation": ["VASP, TASK ground state and band-edge search, including its r²SCAN start (13 atoms, 5×5×5 k-mesh, spin-polarised): 14 min on 16 vCPUs (Intel Xeon)."]}}